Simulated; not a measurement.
{"formula": "Cs2KMnF6", "space_group": "I4/mmm", "property": "orbital make-up of the electronic states", "method": {"name": "r²SCAN+U (U = 1.7 eV on Mn), with Löwdin's projections of the states", "program": "our DFT code", "known_error": "In our tests on eleven compounds of Cr to Ni, VASP's U, which acts on other orbitals than our DFT code's, gave the d states 1 to 9 points more of the valence edge, in one made the lowest empty state another band's, and moved the d states' centre up by up to 0.4 eV and the anion's p down by up to 0.6 in the five where those were compared, while another choice of orbitals often changes a share by 10 to 60% of itself."}, "notes": ["Our DFT code projects the states on free atoms' orbitals, made orthogonal by Löwdin's method, and our own script averages over energy, so counts and shares are approximate.", "A shell's centre is the mean energy of the middle 80% of its filled states, over all its element's atoms, and its marks are the means around their 10% and 90% points. Its count includes its share of the bonds, so a formally empty shell has one too.", "What a shell has below the lowest energy that is counted, as in the 2s bands of N, O and F, is left out, so its count can be short.", "Energies are from the valence-band top, and states are counted down to −12 eV, or −17 for Cs 5p and K 3p. A shell may have gaps between its marks, so its centre is a mean and needn't be a level. Weight in a distant band can pull a mark far out, and the centre too.", "The U lowers the filled states of the shell that it acts on and raises the empty ones, so these figures depend on its size.", "The shares of the highest filled and the lowest empty state are means over any states that are degenerate with them. Those within 0.3 eV can differ, since a flatter band nearby can outweigh that state.", "The rest of the states lies in shells that aren't named, such as most elements' outer s, or in no orbital, as between the atoms. Most metals' empty p shells aren't projected on, so their neighbours' counts and shares take in part of that weight.", "The empty d shell of Cs isn't projected on, so the other atoms' shares take in part of that weight.", "These states are calculated without spin–orbit coupling, which would split Cs 5p.", "The remaining notes are on the crystal's structure and ground state.", "In our tests on five chlorides and bromides, the gap in r²SCAN with a U was up to 1.5 eV too narrow. We have tested no fluoride, whose gap may be several eV too narrow.", "r²SCAN+U can choose the wrong magnetic order, or give one to a crystal that really has none."], "caution": "The crystal's structure or ground state is in some doubt; see the notes after the results.", "values": {"filled_shells": {"Cs 5p": {"electrons_per_atom": 6.0, "centre_eV": -6.85, "lower_mark_eV": -7.1, "upper_mark_eV": -5.8}, "K 3p": {"electrons_per_atom": 6.0, "centre_eV": -11.85, "lower_mark_eV": -11.9, "upper_mark_eV": -11.8}, "Mn 3d": {"electrons_per_atom": 4.8, "centre_eV": -3.78, "lower_mark_eV": -5.8, "upper_mark_eV": -0.9}, "F 2p": {"electrons_per_atom": 5.7, "centre_eV": -3.46, "lower_mark_eV": -5.3, "upper_mark_eV": -2.2}}, "shares_within_0.3_eV_of_the_valence_band_top_percent": {"Mn 3d": 50, "F 2p": 47, "the rest": 3}, "shares_within_0.3_eV_of_the_conduction_band_bottom_percent": {"Mn 3d": 65, "F 2p": 31, "the rest": 4}, "shares_of_the_highest_filled_state_percent": {"F 2p": 49, "Mn 3d": 49, "the rest": 3}, "shares_of_the_lowest_empty_state_percent": {"Mn 3d": 65, "F 2p": 29, "the rest": 6}, "other_spins_edge_below_the_valence_band_top_eV": 2.1, "other_spins_edge_above_the_conduction_band_bottom_eV": 2.06, "top_and_bottom_have_opposite_spins": false}, "structure": {"cell": {"a": 6.293, "c": 9.332}, "sites": [["Cs", "4d", 0, 0.5, 0.25], ["K", "2a", 0, 0, 0], ["Mn", "2b", 0, 0, 0.5], ["F", "4e", 0, 0, 0.2743], ["F", "8h", 0.2893, 0.2893, 0]], "relaxed_in": "r²SCAN+U (U = 1.7 eV on Mn)", "starting_structure": "a calculated one from the Materials Project"}, "ground_state": {"method": "r²SCAN+U", "program": "our DFT code", "energy_above_hull_meV_per_atom": 0, "magnetic_order": "ferromagnetic", "kind_of_order_is_decided_in_this_method": false}, "notes_on_the_results": {"notes": ["The highest energy at which Cs 5p holds most of the states is −6.46 eV, and the next band begins 0.45 eV above that. The highest energy at which K 3p holds most of the states is −11.76 eV, and the next band begins 4.30 eV above that.", "The remaining notes are on the crystal's structure and ground state.", "The magnetic order is undecided, since the lowest states are too close to rank with confidence.", "The electrons with a U may settle in several states, and this is the lowest that a search found in this cell."]}, "run_times": {"this_property": ["Our DFT code, r²SCAN+U single point with density of states (10 atoms, 6×6×6 k-mesh, 12×12×12 k-mesh for the density of states, spin-polarised): 27 s on 16 vCPUs (AMD EPYC)."]}}